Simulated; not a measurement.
{"formula": "Y2MgZrO6", "space_group": "P2_1/c", "property": "band gap", "method": {"name": "HSE06, without phonons or spin–orbit coupling, but for the values that name the coupling", "program": "dft"}, "notes": ["HSE06's band edges were sought on its k-mesh, at points where the ground state's bands lie at or near their edges, and where its own levels pointed to a narrower gap. So a place that symmetry doesn't fix is usually taken from those bands, and is only rough.", "Coordinates of k are in the reciprocal axes of the conventional cell."], "structure": {"cell": {"a": 5.408, "b": 5.687, "c": 9.517, "beta": 123.51}, "sites": [["Y", "4e", 0.2239, 0.0629, 0.7464], ["Mg", "2a", 0, 0, 0], ["Zr", "2d", 0.5, 0, 0.5], ["O", "4e", 0.1273, 0.1948, 0.4361], ["O", "4e", 0.2343, 0.6977, 0.4281], ["O", "4e", 0.3825, 0.0566, 0.252]], "relaxed_in": "r²SCAN", "starting_structure": "a guess, made by putting other elements into a known structure and scaling its cell"}, "values": {"band_gap_eV": 6.12, "gap_type": "indirect", "valence_top_at": "Γ", "conduction_bottom_at": "zone-boundary point k = (0.5, 0, 0)", "least_direct_gap_eV": 6.38, "least_direct_gap_at": "near k = (0.48, 0, −0.18)", "band_gap_with_spin_orbit_eV": 6.11}, "ground_state": {"method": "r²SCAN", "program": "dft", "energy_above_hull_meV_per_atom": 51, "band_gap_eV": 5.05, "magnetic_order": "none"}, "notes_on_the_results": {"notes": ["The gap with spin–orbit coupling is HSE06's, less the 0.01 eV that the coupling takes from the gap in r²SCAN on this structure."], "on_the_method": {"known_error": "In our tests on 19 crystals other than halides to which it gave over 6 eV, HSE06 missed the measured gap, mostly an edge of absorption, by 0.65 eV on average, and was usually too narrow."}}, "run_times": {"this_property": ["HSE06 single point with band energies (20 atoms, 24 k-points, bands at 6 k-points): 24 s on 16 vCPUs (AMD EPYC).", "r²SCAN+SOC single point with band energies (20 atoms, 36 k-points, with a search for the band edges over many further k-points): 15 s on 16 vCPUs (AMD EPYC).", "Together these used 10 vCPU-minutes.", "Of these, the runs added for a study of the band edges with spin–orbit coupling (methods run: r²SCAN+SOC) used 4.0 vCPU-minutes.", "A calculation may also rest on runs that weren't added for it."]}}